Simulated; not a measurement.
{"material": "amorphous SiO₂", "defect": "Eu in place of Si", "method": "These results are calculated by density functional theory, in the hybrid HSE06 unless a key names another functional. The film is modelled by 6 periodic cells, with no surface, which were chosen from 12 for a low energy, a wide gap and few dangling bonds. First the learned potential PET-MAD-S 1.6 quenched them from the melt at about 80 K/ps, with springs to keep hot anions from pairing. r²SCAN then aged each by keeping whichever of over 100 local disturbances lowered it, and r²SCAN+rVV10 relaxed it to zero stress. Plain r²SCAN then relaxed its atoms once more. Each site is a random Si atom of a cell. The film only relaxes about the defect, and isn't melted or annealed with it, so an impurity that was there during growth may be bonded otherwise. Our plane-wave PAW DFT code relaxed each charge at fixed volume and spin, first in r²SCAN (500 eV) from distorted starts and from the neighbouring charges' structures, and then in HSE06 (450 eV) from the best of those, at the k-point (¼, ¼, ¼), with Γ too for the band edges. Spin–orbit coupling and zero-point motion are left out. Charged cells have Kumagai and Oba's correction, and vertical levels that of Gake et al., both in our own code, with the film's dielectric constants from perturbation theory in r²SCAN, at Γ in one to three of its cells.", "known_error": "In our tests, mostly on vacancies, H and main-group guests in oxides and nitrides, a site's thermodynamic level in HSE06 moved by 0.05 eV in VASP at the same structures (root mean square), by 0.2 in a cell four times as large, and by 0.2 with 60% more starts, which moved a mean of six sites by 0.1. Most hardly moved, and a few by 1 eV or more. Those starts moved HSE06's vertical levels by 0.4 eV, and formation energies in both HSE06 and r²SCAN by 0.2, apart from two sites in Si₃N₄. Where we compared them, HSE06's gaps of such cells lay from about 1.5 eV under measured ones (SiO₂ and AlN) to about 1 over (Nb₂O₅), so whether a level near an edge is in a real film's gap isn't settled.", "check_against_measurements": "In HSE06, eleven vertical levels in amorphous oxides were 0.9 eV from measured absorption, photoemission and detrapping energies (root mean square), which misses our bar of 0.6, though an absorption also has the attraction that these leave out. The error in a change was 1.2 eV, against 2.1 for predicting none. HSE06's thermodynamic levels in two silicate glasses failed against redox potentials in melts: under 80% of pairs were in order, and changes were worse than predicting none. A melt compensates each charge and these cells don't, and the errors follow the defect's charge, by about 1 eV for each unit.", "warnings": ["Where a relaxed state has an unpaired hole on the film's anions, its spin was only tried parallel to the 4f shell's.", "Some of these results are doubtful; see the notes after them."], "definitions": "A level is the Fermi level at which two relaxed charges are equal in energy, whatever barrier lies between them. A vertical level keeps the atoms of its first charge, and has no attraction between electron and hole. Each method's edges are its own highest filled and lowest empty levels of the same cell with nothing added. They can be tail states, and they and the film's own traps can lie on the miscoordinated atoms that a fast quench leaves. U is the level at which a charge gains an electron less that at which it loses one. It is given only at sites where every carrier is on or beside the defect, and the spin on the Eu changes in both steps with no bond between anions made or broken, so its mean needn't be the difference of the mean levels. A carrier counts as spread if under about half of it lies in a sphere of 15 atoms' volume. So small a cell can't hold a shallow, hydrogen-like state. A state with no unpaired electron is spin-restricted. Each method has its own state of each charge, which is the lowest that it found, except that one with a spread carrier has to be 0.7 eV lower to count, and one with a carrier trapped elsewhere 0.5 eV. Charges that weren't tried can be lower, as the film itself can trap further carriers. A bond is any contact within 0.45 Å of the covalent radii's sum that no third atom bridges at over 80°. Formation energies have the Fermi level at the method's own valence edge, and exchange atoms with distorted bcc Eu and Si. They leave out what the glass itself gained, where undoing the defect shows a gain. If the Eu held all the change, its formal valence would be the charge plus 4. An atom's spin or share is that in its Voronoi cell.", "charges_tried": ["0", "−1", "−2"], "site": "5 of 6", "place_angstrom": [11.62, 9.34, 1.76], "bonds_of_the_Si_that_was_there_in_r2scan": "O at 1.60, O at 1.61, O at 1.63, O at 1.65 Å", "the_host_cells_atoms_by_number_of_bonds_in_r2scan": {"O": {"2": 72}, "Si": {"4": 36}}, "structure_before_relaxing_made_from_the_r2scan_host": {"lattice_angstrom": [[11.877, -0.06, -0.297], [-0.068, 11.385, -0.465], [-0.317, -0.476, 11.243]], "positions_angstrom": {"O1": [5.76, 6.25, 10.24], "O2": [6.48, -0.36, 7.38], "O3": [9.84, 4.15, 0.96], "O4": [4.8, 6.81, 7.69], "O5": [5.25, 3.54, -0.12], "O6": [11.4, 9.49, 7.95], "O7": [1.22, 1.02, 10.57], "O8": [0.94, 4.47, 8.99], "O9": [3.06, 2.71, 9.34], "O10": [4.76, 6.53, 3.7], "O11": [6.75, 5.13, 1.15], "O12": [8.39, 1.08, 6.36], "O13": [3.46, 5.29, 9.33], "O14": [11.2, 0.19, 5.59], "O15": [4.84, 10.05, 8.8], "O16": [8.43, 9.53, -0.23], "O17": [0.31, 7.93, 6.27], "O18": [10.52, 5.15, 7.31], "O19": [1.69, 4.62, 3.09], "O20": [1.73, 10.85, 5.32], "O21": [11.64, 9.66, 3.37], "O22": [7.74, 4.56, 10.16], "O23": [7.79, 10.16, 4.8], "O24": [3.38, 1.71, 6.04], "O25": [1.14, 8.69, 1.66], "O26": [3.09, -0.08, 7.99], "O27": [7.16, 10.96, 9.42], "O28": [11.54, 10.78, 1.01], "O29": [11.13, 3.67, 3.34], "O30": [5.88, 9.14, 3.41], "O31": [1.48, 3.14, 5.09], "O32": [8.21, 7.13, 0.59], "O33": [2.55, 6.49, 1.58], "O34": [5.38, 1.32, 9.15], "O35": [4.0, 4.14, 4.92], "O36": [0.9, 0.68, 3.74], "O37": [10.39, 8.42, 1.27], "O38": [9.08, 2.22, 2.79], "O39": [0.43, 2.06, 1.6], "O40": [10.5, 5.2, 9.89], "O41": [5.85, 4.47, 8.34], "O42": [8.43, 3.48, 5.41], "O43": [0.14, 6.98, 8.76], "O44": [8.76, 6.06, 5.4], "O45": [2.18, 11.55, 1.0], "O46": [9.72, 10.61, 9.69], "O47": [0.37, 5.49, 5.24], "O48": [2.37, 10.06, 9.78], "O49": [11.27, 2.87, 10.47], "O50": [2.61, 6.65, 6.09], "O51": [4.87, 4.12, 2.52], "O52": [2.78, 4.05, 7.15], "O53": [8.74, 4.79, 3.16], "O54": [9.83, 7.63, 7.18], "O55": [2.08, 3.88, 0.6], "O56": [8.58, 0.67, 0.89], "O57": [3.46, 8.61, 2.96], "O58": [8.94, 10.24, 7.17], "O59": [8.21, 9.15, 2.38], "O60": [2.93, 8.65, 7.65], "O61": [7.23, 0.16, 3.11], "O62": [4.5, 8.36, 5.51], "O63": [6.49, 4.88, 4.53], "O64": [12.04, 5.45, 0.88], "O65": [10.86, 0.6, 8.24], "O66": [10.53, 2.55, 6.63], "O67": [8.22, 3.13, 7.99], "O68": [8.02, 5.79, 7.86], "O69": [1.38, 7.4, 3.87], "O70": [1.12, 1.52, 7.31], "O71": [4.06, 1.26, -0.15], "O72": [6.72, 2.42, 1.75], "Si73": [2.38, 0.64, 6.76], "Si74": [1.17, 6.89, 5.38], "Si75": [8.08, 4.83, 4.62], "Si76": [5.0, 4.93, 3.92], "Si77": [8.91, 2.57, 6.63], "Si78": [0.38, 11.02, 4.43], "Si79": [1.68, 5.13, 1.58], "Si80": [2.34, -0.01, 11.17], "Si81": [4.96, 5.73, 8.9], "Si82": [11.41, 1.22, 6.86], "Si83": [0.97, 2.71, 0.21], "Si84": [2.16, 7.78, 2.51], "Si85": [0.64, 4.23, 4.26], "Si86": [2.52, 4.12, 8.73], "Si87": [3.27, 9.99, 8.44], "Si88": [7.87, 1.35, 2.16], "Si89": [11.41, 7.98, 7.39], "Si90": [5.91, 3.77, 1.33], "Si91": [10.19, 10.55, 8.15], "Si92": [8.62, 11.03, -0.79], "Si93": [7.47, 4.44, 8.57], "Si94": [5.99, -0.18, 8.91], "Si95": [4.7, 8.15, 3.91], "Si96": [9.28, 6.15, 6.92], "Si97": [3.75, 7.59, 6.74], "Si98": [-0.37, 5.43, 8.9], "Si99": [9.73, 3.69, 2.53], "Si100": [0.83, 0.6, 2.14], "Si101": [4.27, 1.99, 10.14], "Si102": [7.25, 6.03, -0.09], "Si103": [7.87, 10.96, 6.2], "Si104": [8.8, 8.56, 1.0], "Si105": [10.65, 4.21, 11.17], "Si106": [7.23, 10.04, 3.3], "Si107": [2.95, 3.27, 5.77], "Eu108": [11.62, 9.34, 1.76]}}, "gap_in_hse06_ev": 7.45, "gap_in_r2scan_ev": 6.3, "levels": [{"charges": "0/−1", "above_valence_edge_in_hse06_ev": 2.08, "below_conduction_edge_in_hse06_ev": 5.37, "above_valence_edge_in_r2scan_ev": 1.34, "notes_on_hse06": ["Here the spin changes on the atoms beside the Eu, and hardly on the Eu itself."]}, {"charges": "−1/−2", "above_valence_edge_in_hse06_ev": 7.02, "below_conduction_edge_in_hse06_ev": 0.43, "above_valence_edge_in_r2scan_ev": 5.84}], "vertical_levels": [{"from_charge": "0", "to_charge": "−1", "above_valence_edge_in_hse06_ev": 4.25, "below_conduction_edge_in_hse06_ev": 3.2}, {"from_charge": "−1", "to_charge": "0", "above_valence_edge_in_hse06_ev": 0.9, "below_conduction_edge_in_hse06_ev": 6.55}, {"from_charge": "−1", "to_charge": "−2", "above_valence_edge_in_hse06_ev": 8.1, "below_conduction_edge_in_hse06_ev": -0.65, "notes_on_hse06": ["Here it lies within the conduction band."]}, {"from_charge": "−2", "to_charge": "−1", "above_valence_edge_in_hse06_ev": 5.79, "below_conduction_edge_in_hse06_ev": 1.66}], "states_in_hse06": [{"charge": "0", "unpaired_electrons": 7, "carriers": "on or beside the defect", "lowest_of_the_charges_tried_at_fermi_levels": "below 2.08 eV", "formation_energy_in_r2scan_ev": 3.92, "bonds_of_the_added_Eu": "O at 2.12, O at 2.13, O at 2.23, O at 2.29, O at 2.53 Å", "atoms_with_most_spin": [{"atom": "Eu108", "spin": 5.99}, {"atom": "O28", "spin": 0.58, "from_the_added_atom_angstrom": 2.3, "bonds": "Si at 1.64, Eu at 2.29 Å"}, {"atom": "O21", "spin": 0.41, "from_the_added_atom_angstrom": 2.2, "bonds": "Si at 1.61, Eu at 2.23 Å"}], "other_minima": [{"uncorrected_energy_over_this_in_hse06_ev": 0.48, "unpaired_electrons": 7}], "unpaired_electrons_tried_in_either_method": [7], "starts": {"HSE06": 3, "r²SCAN": 9}, "largest_force_ev_per_angstrom": 0.02, "relaxed_positions_of_atoms_that_moved_over_0.15_angstrom": {"O1": [5.45, 6.24, 10.35], "O3": [9.94, 4.31, 1.0], "O8": [0.84, 4.4, 8.88], "O10": [5.15, 6.38, 3.77], "O11": [6.69, 5.0, 1.15], "O12": [8.41, 1.18, 6.6], "O13": [3.3, 5.27, 9.38], "O14": [11.24, 0.51, 5.66], "O16": [7.97, 9.62, -0.27], "O17": [0.37, 7.99, 6.11], "O18": [10.37, 5.17, 7.28], "O20": [1.69, 10.96, 5.49], "O21": [11.6, 9.9, 3.56], "O22": [7.67, 4.88, 10.22], "O23": [7.95, 10.34, 4.76], "O25": [1.63, 8.52, 1.35], "O27": [7.2, 11.15, 9.31], "O28": [11.48, 10.68, 1.44], "O30": [6.21, 9.0, 3.42], "O32": [7.5, 7.34, 0.88], "O33": [2.86, 6.22, 1.66], "O36": [1.08, 0.78, 3.82], "O37": [9.99, 8.06, 0.5], "O39": [0.36, 1.9, 1.61], "O42": [8.71, 3.47, 5.47], "O43": [0.14, 6.91, 8.56], "O44": [8.53, 6.05, 5.41], "O46": [9.66, 10.35, 9.69], "O47": [0.4, 5.6, 5.1], "O50": [2.69, 6.75, 5.88], "O51": [4.85, 3.96, 2.54], "O54": [9.86, 7.65, 6.93], "O55": [2.09, 3.7, 0.64], "O57": [3.79, 8.39, 2.98], "O59": [8.54, 9.26, 2.33], "O60": [3.0, 8.75, 7.49], "O62": [4.77, 8.27, 5.51], "O63": [6.52, 4.41, 4.58], "O64": [12.22, 5.52, 0.81], "O65": [10.9, 0.49, 8.36], "O66": [10.54, 2.62, 7.06], "O67": [8.15, 3.35, 8.07], "O68": [7.96, 6.0, 7.91], "O69": [1.43, 7.46, 3.65], "O70": [1.14, 1.61, 7.52], "O72": [6.69, 2.3, 1.65], "Si73": [2.37, 0.73, 6.91], "Si74": [1.25, 6.97, 5.21], "Si76": [5.09, 4.76, 3.93], "Si77": [8.94, 2.67, 6.83], "Si78": [0.4, 11.24, 4.54], "Si79": [1.8, 5.0, 1.58], "Si81": [4.78, 5.74, 8.96], "Si82": [11.43, 1.29, 7.07], "Si84": [2.51, 7.67, 2.34], "Si89": [11.43, 7.95, 7.22], "Si93": [7.4, 4.66, 8.64], "Si95": [5.04, 8.0, 3.92], "Si100": [0.84, 0.5, 2.26], "Si102": [6.98, 6.1, 0.02], "Si104": [8.53, 8.56, 0.83], "Si106": [7.46, 10.04, 3.26], "Eu108": [11.54, 8.44, 1.88]}}, {"charge": "−1", "unpaired_electrons": 6, "carriers": "on or beside the defect", "lowest_of_the_charges_tried_at_fermi_levels": "above 2.08 eV and below 7.02 eV", "formation_energy_in_r2scan_ev": 5.26, "correction_included_in_hse06_ev": 0.19, "bonds_of_the_added_Eu": "O at 2.14, O at 2.17, O at 2.17, O at 2.19, O at 2.76 Å", "atoms_with_most_spin": [{"atom": "Eu108", "spin": 6.0}], "unpaired_electrons_tried_in_either_method": [6], "starts": {"HSE06": 1, "r²SCAN": 11}, "largest_force_ev_per_angstrom": 0.031, "relaxed_positions_of_atoms_that_moved_over_0.15_angstrom": {"O1": [5.39, 6.24, 10.37], "O3": [9.93, 4.3, 1.0], "O4": [4.67, 6.83, 7.76], "O8": [0.82, 4.39, 8.87], "O10": [5.16, 6.39, 3.8], "O12": [8.37, 1.22, 6.66], "O13": [3.27, 5.27, 9.34], "O14": [11.21, 0.5, 5.68], "O16": [8.08, 9.55, -0.26], "O18": [10.37, 5.18, 7.27], "O20": [1.67, 10.96, 5.5], "O21": [11.53, 9.68, 3.84], "O22": [7.65, 4.97, 10.24], "O23": [7.94, 10.39, 4.78], "O25": [1.67, 8.61, 1.38], "O30": [6.2, 9.02, 3.45], "O32": [7.38, 7.38, 0.93], "O33": [2.86, 6.28, 1.67], "O37": [9.95, 7.87, 0.69], "O41": [5.79, 4.6, 8.42], "O42": [8.7, 3.48, 5.5], "O43": [0.1, 6.91, 8.63], "O44": [8.53, 6.06, 5.4], "O46": [9.66, 10.36, 9.67], "O47": [0.44, 5.57, 5.12], "O50": [2.71, 6.76, 5.88], "O54": [9.86, 7.67, 6.94], "O57": [3.78, 8.41, 3.02], "O59": [8.52, 9.3, 2.35], "O60": [2.98, 8.76, 7.51], "O62": [4.78, 8.29, 5.54], "O63": [6.51, 4.41, 4.59], "O64": [12.23, 5.54, 0.78], "O65": [10.93, 0.51, 8.38], "O66": [10.54, 2.63, 7.09], "O67": [8.16, 3.39, 8.11], "O68": [7.95, 6.03, 7.9], "O69": [1.43, 7.46, 3.67], "O70": [1.14, 1.64, 7.51], "O72": [6.69, 2.31, 1.65], "Si73": [2.35, 0.74, 6.89], "Si74": [1.25, 6.97, 5.21], "Si76": [5.09, 4.78, 3.94], "Si77": [8.94, 2.69, 6.86], "Si78": [0.31, 11.09, 4.58], "Si79": [1.81, 5.06, 1.55], "Si81": [4.76, 5.75, 8.96], "Si82": [11.44, 1.3, 7.07], "Si84": [2.48, 7.72, 2.37], "Si93": [7.4, 4.71, 8.66], "Si95": [5.03, 8.02, 3.95], "Si102": [6.93, 6.14, 0.04], "Si104": [8.53, 8.51, 0.9], "Si106": [7.44, 10.07, 3.28], "Eu108": [11.53, 8.83, 1.82]}}, {"charge": "−2", "unpaired_electrons": 7, "carriers": "on or beside the defect", "lowest_of_the_charges_tried_at_fermi_levels": "above 7.02 eV", "formation_energy_in_r2scan_ev": 11.1, "correction_included_in_hse06_ev": 1.26, "bonds_of_the_added_Eu": "O at 2.32, O at 2.32, O at 2.33, O at 2.34, O at 2.82, O at 3.04 Å", "atoms_with_most_spin": [{"atom": "Eu108", "spin": 6.92}], "unpaired_electrons_tried_in_either_method": [7], "starts": {"HSE06": 1, "r²SCAN": 10}, "largest_force_ev_per_angstrom": 0.025, "relaxed_positions_of_atoms_that_moved_over_0.15_angstrom": {"O1": [5.33, 6.23, 10.4], "O3": [9.93, 4.32, 1.01], "O4": [4.68, 6.86, 7.79], "O8": [0.81, 4.37, 8.86], "O10": [5.21, 6.38, 3.84], "O12": [8.36, 1.23, 6.73], "O13": [3.25, 5.27, 9.32], "O14": [11.21, 0.58, 5.68], "O16": [8.05, 9.58, -0.23], "O17": [0.46, 7.92, 6.2], "O18": [10.35, 5.18, 7.26], "O20": [1.62, 10.96, 5.54], "O21": [11.44, 9.66, 3.96], "O22": [7.62, 5.04, 10.26], "O23": [7.97, 10.44, 4.77], "O25": [1.79, 8.66, 1.32], "O28": [11.43, 10.89, 0.92], "O30": [6.26, 9.01, 3.51], "O32": [7.24, 7.45, 0.96], "O33": [2.9, 6.29, 1.67], "O36": [0.91, 0.54, 3.8], "O37": [9.81, 7.7, 0.58], "O39": [0.57, 2.08, 1.77], "O41": [5.79, 4.63, 8.43], "O42": [8.71, 3.46, 5.53], "O43": [0.09, 6.89, 8.62], "O44": [8.5, 6.04, 5.41], "O46": [9.65, 10.33, 9.66], "O47": [0.46, 5.6, 5.11], "O49": [11.32, 2.87, 10.62], "O50": [2.74, 6.75, 5.91], "O54": [9.88, 7.66, 6.89], "O57": [3.86, 8.4, 3.01], "O59": [8.53, 9.27, 2.34], "O60": [2.98, 8.78, 7.5], "O62": [4.8, 8.29, 5.56], "O63": [6.51, 4.35, 4.62], "O64": [12.24, 5.56, 0.77], "O65": [10.95, 0.48, 8.38], "O66": [10.53, 2.64, 7.17], "O67": [8.15, 3.44, 8.14], "O68": [7.96, 6.07, 7.92], "O69": [1.53, 7.48, 3.68], "O70": [1.15, 1.67, 7.53], "Si73": [2.33, 0.74, 6.89], "Si74": [1.29, 6.99, 5.19], "Si75": [8.08, 4.66, 4.68], "Si76": [5.1, 4.77, 3.96], "Si77": [8.94, 2.71, 6.92], "Si78": [0.26, 11.06, 4.59], "Si79": [1.83, 5.1, 1.55], "Si81": [4.74, 5.76, 8.97], "Si82": [11.44, 1.31, 7.09], "Si84": [2.53, 7.77, 2.34], "Si89": [11.45, 7.94, 7.23], "Si93": [7.4, 4.76, 8.69], "Si95": [5.07, 8.01, 3.97], "Si96": [9.17, 6.23, 6.86], "Si102": [6.89, 6.18, 0.07], "Si104": [8.5, 8.47, 0.89], "Si106": [7.49, 10.06, 3.28], "Eu108": [11.48, 8.75, 1.81]}}], "notes_on_the_results": {"warnings": ["HSE06 often shares a hole between two O in silica, as at five of our six sites of Al there, where spin resonance finds it on one."]}}